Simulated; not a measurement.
{"formula": "LaNi9Zn2", "space_group": "P4/mbm", "property": "magnetic ground state among collinear orders", "method": {"name": "r²SCAN", "program": "dft", "known_error": "On metals of V to Ni other than oxides and halides in our tests, it told rightly whether a magnet has a net moment or is an antiferromagnet in 82 of 96, made strong magnets' net moments 14% too large on average, and gave moments to 13 of 22 that have no magnetic order. Its competing phases and elements may have used any of our builds. Put on one zero, their energies agreed within 0.13 meV per atom in nine of ten, but about one magnetic run in fifty ended in another state."}, "notes": ["The moments are spins alone, and a site's is that within a sphere whose radius is about 0.4 of its atom's shortest bond.", "A label such as Ni1 counts that element's sites, in the structure's order.", "Moments that are too large can reverse the polarisation's sign, as they do in iron.", "In our tests r²SCAN made most magnetic metals' net moments too large, a few by over half. A weak moment can be several times too large, and even a large one may not be real."], "caution": "Some of these results are doubtful; see the notes after them.", "values": {"magnetic_order": "ferromagnetic", "kind_of_order_is_decided_in_this_method": true, "net_moment_μB_per_formula_unit": 4.52, "magnetisation_T": 0.34, "site_moments_μB": {"La": -0.08, "Ni1": 0.57, "Ni2": 0.62, "Ni3": 0.54}, "spin_polarisation_at_fermi_level_percent": -59, "list_of_orders": [{"order": "parallel spins", "energy_meV_per_magnetic_atom": 0}, {"order": "spins opposed in all of the Ni3–Ni3 pairs at 2.32 Å, none of the Ni1–Ni3 pairs at 2.36 Å, none of the Ni2–Ni2 pairs at 3.62 Å, none of the Ni1–Ni3 pairs at 3.88 Å and none of the Ni1–Ni1 pairs at 5.71 Å", "energy_meV_per_magnetic_atom": 4.7}, {"order": "spins opposed in all of the Ni3–Ni3 pairs at 2.32 Å, none of the Ni1–Ni3 pairs at 2.36 Å, half of the Ni2–Ni2 pairs at 3.62 Å, none of the Ni1–Ni3 pairs at 3.88 Å and half of the Ni1–Ni1 pairs at 5.71 Å (0.2 to 0.6 μB on only 7/9 of the Ni)", "energy_meV_per_magnetic_atom": 21}]}, "structure": {"cell": {"a": 8.069, "c": 4.735}, "sites": [["La", "2a", 0, 0, 0], ["Ni", "2c", 0, 0.5, 0.5], ["Ni", "8j", 0.0674, 0.2139, 0.5], ["Ni", "8k", 0.1774, 0.6774, 0.2449], ["Zn", "4g", 0.3841, 0.8841, 0]], "relaxed_in": "r²SCAN", "starting_structure": "a calculated one from the Alexandria database"}, "ground_state": {"method": "r²SCAN", "program": "dft", "energy_above_hull_meV_per_atom": 25}, "notes_on_the_results": {"notes": ["By their coarse meshes of k-points, the list's energies can be several meV off.", "The polarisation is averaged over about 0.1 eV, and is negative since it favours the minority spin.", "This is the lowest state found from 82 collinear starts. The list's distances and energies, per Ni, are from rougher runs with fewer k-points, on the structure relaxed from parallel spins. With the two compared states relaxed and with the full k-points, the best other state lies 4.2 meV per Ni higher. The list leaves out further states, from +28 up."]}}